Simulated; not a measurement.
{"formula": "Mn2Pd9Ag", "space_group": "P4/mmm", "property": "relaxed structure and formation energy", "method": {"name": "r²SCAN", "program": "dft", "known_error": "On magnetic metals in our tests, it missed measured formation enthalpies by 0.08 eV per atom and volumes by 2% on average. Its competing phases and elements may have used any of our builds. Put on one zero, their energies agreed within 0.13 meV per atom in nine of ten, but about one magnetic run in fifty ended in another state."}, "notes": ["A learned potential took the relaxation's first steps, and DFT finished it. No distortion of lower symmetry was looked for, except any that an order of spins or orbitals brings, so the crystal may be unstable against one.", "The hull is built from a list of measured and predicted phases of these elements, in the same method. Most of those were relaxed by a learned potential and then loosely by DFT, which in a few left the potential's cell as it was.", "In our tests the cohesive energies of 22 transition metals missed by 0.4 eV per atom on average, and a compound carries its elements' errors in proportion.", "The states at the Fermi level are averaged over about 0.1 eV.", "A label such as Pd1 counts that element's sites, in the structure's order.", "The formation energy is relative to antiferromagnetic δ-Mn (lower in r²SCAN than its usual form), fcc Pd (ferromagnetic in r²SCAN, unlike the real metal; the moments lower that metal by about 10 meV per Pd atom) and fcc Ag.", "Our list of phases has no other structure of this formula, so none was compared.", "r²SCAN can give a metal moments that are too large, or that the real one lacks, and can choose the wrong order."], "caution": "Some of these results are doubtful; see the notes after them.", "structure": {"cell": {"a": 3.923, "c": 11.737}, "sites": [["Mn", "2g", 0, 0, 0.3345], ["Pd", "1c", 0.5, 0.5, 0], ["Pd", "2e", 0, 0.5, 0.5], ["Pd", "2h", 0.5, 0.5, 0.336], ["Pd", "4i", 0, 0.5, 0.1719], ["Ag", "1a", 0, 0, 0]], "relaxed_in": "r²SCAN", "before_relaxation": {"source": "a calculated one from the Alexandria database", "space_group": "P4/mmm", "cell": {"a": 3.945, "c": 11.862}, "sites": [["Mn", "2g", 0, 0, 0.335], ["Pd", "1c", 0.5, 0.5, 0], ["Pd", "2e", 0, 0.5, 0.5], ["Pd", "2h", 0.5, 0.5, 0.3365], ["Pd", "4i", 0, 0.5, 0.1731], ["Ag", "1a", 0, 0, 0]]}}, "values": {"formation_energy_eV_per_atom": -0.255, "energy_above_hull_meV_per_atom": 10, "cohesive_energy_eV_per_atom": 4.11, "band_gap_eV": 0.0, "states_at_fermi_level_per_eV_per_atom": 0.84, "unenhanced_sommerfeld_coefficient_mJ_per_K2_per_mol_of_atoms": 1.99, "density_g_per_cm3": 10.81, "volume_Å3_per_atom": 15.05, "magnetic_order": "antiferromagnetic", "kind_of_order_is_decided_in_this_method": false, "net_moment_μB_per_formula_unit": 0.0, "dimensions_of_bonding": 3, "is_polar": false, "nearest_neighbours_Å": {"Mn–Pd": 2.74, "Pd–Pd": 2.75, "Pd–Ag": 2.77}, "neighbours": {"Mn": "12 Pd (4 at 2.74, 4 at 2.76 and 4 at 2.77 Å) [cuboctahedron]", "Pd1": "4 Ag at 2.77 Å and 8 Pd at 2.81 Å [cuboctahedron]", "Pd2": "8 Pd (4 at 2.75 and 4 at 2.77 Å) and 4 Mn at 2.76 Å [cuboctahedron]", "Pd3": "8 Pd at 2.75 Å and 4 Mn at 2.77 Å [cuboctahedron]", "Pd4": "2 Mn at 2.74 Å, 8 Pd (2 at 2.75, 4 at 2.77 and 2 at 2.81 Å) and 2 Ag at 2.81 Å [cuboctahedron]", "Ag": "12 Pd (4 at 2.77 and 8 at 2.81 Å) [cuboctahedron]"}, "shortest_distances_of_other_pairs_Å": {"Mn–Mn": 3.88, "Ag–Ag": 3.92, "Mn–Ag": 3.93}, "lowest_mixture_of_other_formulas": [{"formula": "Mn3Pd11", "space_group": "Cmmm", "share_of_atoms": 0.583, "formation_energy_eV_per_atom": -0.321, "structure_is_from": "our own calculations"}, {"formula": "MnPd5", "space_group": "Cmmm", "share_of_atoms": 0.25, "formation_energy_eV_per_atom": -0.261, "structure_is_by_analogy": true}, {"formula": "PdAg", "space_group": "R-3m", "share_of_atoms": 0.167, "formation_energy_eV_per_atom": -0.076, "structure_is_from": "the Materials Project"}], "energy_above_that_mixture_meV_per_atom": 10}, "notes_on_the_results": {"notes": ["The magnetic order is undecided, since the lowest states are too close to rank with confidence."]}, "run_times": {"relaxation_and_ground_state": ["The learned potential PET-OMat, first guess at the structure, which DFT may not use (12 atoms): 10 s on 4 vCPUs (AMD EPYC).", "r²SCAN single point, 7 runs (12 atoms, spin-polarised): from 10 s (50 k-points) to 22 s (243 k-points, light settings) on 4 vCPUs (AMD EPYC), summing to 1.9 min.", "r²SCAN single point, 13 runs (spin-polarised): from 11 s (24 atoms, 98 k-points, light settings) to 37 s (24 atoms, 324 k-points) on 16 vCPUs, summing to 4.1 min.", "r²SCAN relaxation, 3 runs (spin-polarised): from 13 s (12 atoms, 196 k-points, 5 steps) to 63 s (24 atoms, 324 k-points, 4 steps) on 16 vCPUs (AMD EPYC), summing to 99 s.", "r²SCAN single point with band energies (24 atoms, 324 k-points, bands at 77 k-points, spin-polarised): 70 s on 16 vCPUs (AMD EPYC).", "Together these used 2.0 vCPU-hours."]}}